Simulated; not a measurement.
{"formula": "InRhF6", "space_group": "C2/m", "property": "orbital make-up of the electronic states", "method": {"name": "r²SCAN+rVV10, with Löwdin's projections of the states", "program": "our DFT code", "known_error": "In our tests on 61 crystals, our DFT code and VASP agreed within 0.05 eV on a centre and 1 point on a share nine times in ten, but another choice of orbitals often changes a share by 10 to 60% of itself, and typically moves a centre by 0.1 eV, or by 0.3 for an early metal's d and 0.7 for a metal's p."}, "notes": ["Our DFT code projects the states on free atoms' orbitals, made orthogonal by Löwdin's method, and our own script averages over energy, so counts and shares are approximate.", "A shell's centre is the mean energy of the middle 80% of its filled states, over all its element's atoms, and its marks are the means around their 10% and 90% points. Its count includes its share of the bonds, so a formally empty shell has one too.", "What a shell has below the lowest energy that is counted, as in the 2s bands of N, O and F, is left out, so its count can be short.", "Energies are from the valence-band top, and states are counted down to −12 eV, or −17 for In 5s. A shell may have gaps between its marks, so its centre is a mean and needn't be a level. Weight in a distant band can pull a mark far out, and the centre too.", "The shares of the highest filled and the lowest empty state are means over any states that are degenerate with them. Those within 0.3 eV can differ, since a flatter band nearby can outweigh that state.", "The rest of the states lies in shells that aren't named, such as most elements' outer s, or in no orbital, as between the atoms. Most metals' empty p shells aren't projected on, so their neighbours' counts and shares take in part of that weight.", "These states are calculated without spin–orbit coupling, which would split In 5p.", "The remaining notes are on the crystal's structure and ground state.", "In our tests on compounds of Rh, Ir, Pd, Pt or Au with oxygen or a halogen, the gap in r²SCAN+rVV10 was typically 30 to 50% narrower than HSE06's, which may itself be too wide."], "structure": {"cell": {"a": 5.138, "b": 8.075, "c": 5.105, "beta": 102.98}, "sites": [["In", "2a", 0, 0, 0], ["Rh", "2d", 0, 0.5, 0.5], ["F", "4i", 0.2292, 0, 0.718], ["F", "8j", 0.2223, 0.3422, 0.7536]], "relaxed_in": "r²SCAN+rVV10", "starting_structure": "a calculated one from the Alexandria database"}, "values": {"filled_shells": {"In 5s": {"electrons_per_atom": 0.4, "centre_eV": -6.91, "lower_mark_eV": -7.5, "upper_mark_eV": -2.8}, "In 5p": {"electrons_per_atom": 0.5, "centre_eV": -5.44, "lower_mark_eV": -6.6, "upper_mark_eV": -2.8}, "Rh 4d": {"electrons_per_atom": 7.0, "centre_eV": -1.83, "lower_mark_eV": -6.2, "upper_mark_eV": -0.1}, "F 2p": {"electrons_per_atom": 5.5, "centre_eV": -4.32, "lower_mark_eV": -6.3, "upper_mark_eV": -2.8}}, "shares_within_0.3_eV_of_the_valence_band_top_percent": {"Rh 4d": 74, "F 2p": 25, "the rest": 1}, "shares_within_0.3_eV_of_the_conduction_band_bottom_percent": {"Rh 4d": 61, "F 2p": 23, "In 5s": 8, "In 5p": 1, "the rest": 7}, "shares_of_the_highest_filled_state_percent": {"Rh 4d": 73, "F 2p": 26, "the rest": 1}, "shares_of_the_lowest_empty_state_percent": {"Rh 4d": 58, "F 2p": 22, "In 5s": 12, "the rest": 8}}, "ground_state": {"method": "r²SCAN+rVV10", "program": "our DFT code", "energy_above_hull_meV_per_atom": 79, "magnetic_order": "none"}, "run_times": {"this_property": ["Our DFT code, r²SCAN+rVV10 single point with density of states (8 atoms, 180 k-points, 1,859-point k-mesh for the density of states): 17 s on 16 vCPUs (AMD EPYC)."]}}